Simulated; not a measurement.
{"formula": "Sr2Mn(OH)6", "space_group": "P2_1/c", "property": "magnetic ground state among collinear orders", "method": {"name": "r²SCAN+U (U = 1.7 eV on Mn)", "program": "dft", "known_error": "On oxides and halides with a U in our tests, it told rightly whether a magnet has a net moment or is an antiferromagnet in 158 of 184, missed measured ordered moments by 0.3 μB on average, and gave an order to 10 of 11 that really have none. Its competing phases and elements may have used one too. Put on one zero, their energies agreed within 0.13 meV per atom in nine of ten, but about one magnetic run in fifty ended in another state."}, "notes": ["The moments are spins alone, and a site's is that within a sphere whose radius is about 0.4 of its atom's shortest bond.", "In our tests on oxides of divalent Mn or Ni, the gap in r²SCAN with a U was mostly too narrow, by up to 1.8 eV."], "caution": "Some of these results are doubtful; see the notes after them.", "structure": {"cell": {"a": 5.802, "b": 6.238, "c": 9.996, "beta": 125}, "sites": [["Sr", "4e", 0.2799, 0.0744, 0.747], ["Mn", "2a", 0, 0, 0], ["O", "4e", 0.1428, 0.0354, 0.2546], ["O", "4e", 0.229, 0.711, 0.0532], ["O", "4e", 0.3812, 0.2081, 0.0577], ["H", "4e", 0.2947, 0.5673, 0.8146], ["H", "4e", 0.309, 0.6996, 0.9914], ["H", "4e", 0.287, 0.1856, 0.4713]], "relaxed_in": "r²SCAN+U (U = 1.7 eV on Mn)", "starting_structure": "a measured one from the Crystallography Open Database"}, "values": {"magnetic_order": "antiferromagnetic", "kind_of_order_is_decided_in_this_method": true, "net_moment_μB_per_formula_unit": 0.0, "site_moments_μB": {"Mn": [4.2, -4.2]}, "list_of_orders": [{"order": "the ground state's order (spins opposed in none of the Mn–Mn pairs at 5.80 Å, all at 5.89 Å and none at 6.24 Å)", "energy_meV_per_magnetic_atom": -1.1}, {"order": "spins opposed in all of the Mn–Mn pairs at 5.80 Å, half at 5.89 Å and all at 6.24 Å", "energy_meV_per_magnetic_atom": -0.9}, {"order": "spins opposed in none of the Mn–Mn pairs at 5.80 Å, half at 5.89 Å and all at 6.24 Å", "energy_meV_per_magnetic_atom": -0.9}, {"order": "spins opposed in all of the Mn–Mn pairs at 5.80 Å, all at 5.89 Å and none at 6.24 Å", "energy_meV_per_magnetic_atom": -0.8}, {"order": "parallel spins", "energy_meV_per_magnetic_atom": 0}]}, "ground_state": {"method": "r²SCAN+U", "program": "dft", "energy_above_hull_meV_per_atom": 0}, "notes_on_the_results": {"notes": ["By their coarse meshes of k-points, the list's energies can be several meV off.", "Spins are parallel out to 5.80 Å, and opposed in all of the Mn–Mn pairs at 5.89 Å and in all at 5.92 Å. The spins form alternating (001) layers, 4.1 Å apart.", "This is the lowest state found from eight collinear starts. The list's distances and energies, per Mn, are from rougher runs with fewer k-points, on the structure relaxed from parallel spins. With the full k-points, and relaxed only where that promised a gain, this state lies 1.1 meV per Mn below parallel spins. Relaxing this order promised next to no gain, so its structure is the one to which the parallel start relaxed. The list leaves out further states, from −0.6 up."]}}